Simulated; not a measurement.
{"formula": "RbZn4As3", "space_group": "P4/mmm", "property": "effective masses", "method": {"name": "r²SCAN without spin–orbit coupling or phonons, as the bare bands' conductivity masses, averaged over each edge's carriers at 300 K", "program": "The DFT code and BoltzTraP2 26.3.1"}, "notes": ["A carrier's mass is the harmonic mean over directions.", "The distance to the next band is the least at one k-point, among the states within 0.1 eV of the edge.", "Spin–orbit coupling splits a degenerate valence top, and can make the holes' density-of-states mass lighter."], "caution": "Some of these results are doubtful; see the notes after them.", "values": {"electron_mass_mₑ": 0.23, "electron_masses_by_direction_mₑ": {"in the ab plane": 0.15, "along c": 35}, "electron_density_of_states_mass_mₑ": 0.57, "effective_density_of_conduction_states_at_300_K_per_cm3": 1.1e+19, "conduction_bottom_at": "Γ", "distance_to_the_next_conduction_band_eV": 1.01, "hole_mass_mₑ": 0.51, "hole_masses_by_direction_mₑ": {"in the ab plane": 0.34, "along c": 19}, "hole_density_of_states_mass_mₑ": 2.4, "effective_density_of_valence_states_at_300_K_per_cm3": 9.3e+19, "valence_top_at": "Γ", "distance_to_the_next_valence_band_eV": 0.0}, "structure": {"cell": {"a": 4.147, "c": 10.429}, "sites": [["Rb", "1a", 0, 0, 0], ["Zn", "4i", 0, 0.5, 0.3426], ["As", "1b", 0, 0, 0.5], ["As", "2h", 0.5, 0.5, 0.2109]], "relaxed_in": "r²SCAN", "starting_structure": "a measured one from the Crystallography Open Database"}, "ground_state": {"method": "r²SCAN", "program": "dft", "energy_above_hull_meV_per_atom": 0, "magnetic_order": "none"}, "notes_on_the_results": {"notes": ["Two bands meet at the valence top.", "The gap of these bands, 0.30 eV, is well under HSE06's with spin–orbit coupling, 0.59, so a light band's mass is probably too light.", "The remaining notes are on the crystal's structure and ground state.", "Learned potentials relaxed some other structures of this formula and put them higher, and DFT didn't calculate them, so one may still be lower.", "In r²SCAN, a gap as narrow as this crystal's is often half the real one, or less."], "on_the_method": {"known_error": "These bands' gap is far from HSE06's, which our tests don't cover, and a light band's mass can then be off by a factor of two or more."}}, "run_times": {"this_property": ["r²SCAN single point with band energies, 2 runs (8 atoms, 128 k-points): 14 s (bands at 98 k-points) and 18 s (bands at 40 k-points) on 4 vCPUs (AMD EPYC).", "r²SCAN single point with band energies, 4 runs (8 atoms, 128 k-points): from 7 s (bands at 320 k-points) to 9 s (bands at 247 k-points) on 16 vCPUs (AMD EPYC), summing to 32 s.", "BoltzTraP2, band interpolation and Boltzmann transport (8 atoms, 4 bands, 587 irreducible k-points): 18 s on 4 vCPUs (AMD EPYC).", "Together these used 12 vCPU-minutes."]}}